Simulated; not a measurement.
{"formula": "KH3PO3F", "space_group": "P2_1/c", "property": "band gap", "method": {"name": "HSE06, without phonons or spin–orbit coupling, but for the values that name the coupling", "program": "dft"}, "notes": ["HSE06's band edges were sought on its k-mesh, at points where the ground state's bands lie at or near their edges, and where its own levels pointed to a narrower gap. So a place that symmetry doesn't fix is usually taken from those bands, and is only rough.", "Coordinates of k are in the reciprocal axes of the conventional cell."], "values": {"band_gap_eV": 8.49, "gap_type": "direct", "valence_top_at": "near k = (0.12, 0, −0.11)", "conduction_bottom_at": "near k = (0.12, 0, −0.11)", "least_direct_gap_eV": 8.49, "band_gap_with_spin_orbit_eV": 8.49}, "structure": {"cell": {"a": 6.489, "b": 10.817, "c": 7.768, "beta": 125.33}, "sites": [["K", "4e", 0.059, 0.1833, 0.4492], ["H", "4e", 0.2781, 0.0343, 0.8741], ["H", "4e", 0.2844, 0.5586, 0.7334], ["H", "4e", 0.418, 0.7197, 0.0548], ["P", "4e", 0.3968, 0.0425, 0.2062], ["O", "4e", 0.2241, 0.0713, 0.9623], ["O", "4e", 0.337, 0.5095, 0.2177], ["O", "4e", 0.3709, 0.1526, 0.3142], ["F", "4e", 0.255, 0.7303, 0.4569]], "relaxed_in": "r²SCAN", "starting_structure": "a measured one from the Crystallography Open Database"}, "ground_state": {"method": "r²SCAN", "program": "dft", "energy_above_hull_meV_per_atom": 14, "band_gap_eV": 7.4, "magnetic_order": "none"}, "notes_on_the_results": {"notes": ["The valence bands are as high at Γ, to within 0.01 eV.", "Spin–orbit coupling doesn't change the gap in r²SCAN on this structure, and so is taken not to change HSE06's."], "on_the_method": {"known_error": "In our tests on 19 crystals other than halides to which it gave over 6 eV, HSE06 missed the measured gap, mostly an edge of absorption, by 0.65 eV on average, and was usually too narrow."}}, "run_times": {"this_property": ["HSE06 single point with band energies (36 atoms, 12 k-points, bands at 8 k-points): 28 s on 16 vCPUs (AMD EPYC).", "r²SCAN+SOC single point with band energies (36 atoms, 24 k-points, with a search for the band edges over many further k-points): 24 s on 16 vCPUs (AMD EPYC).", "Together these used 14 vCPU-minutes.", "Of these, the runs added for a study of the band edges with spin–orbit coupling (methods run: r²SCAN+SOC) used 6.4 vCPU-minutes.", "A calculation may also rest on runs that weren't added for it."]}}